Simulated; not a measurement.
{"formula": "C10H26O6P2Sn", "space_group": "P-1", "property": "band gap under pressure", "method": {"name": "r²SCAN+rVV10, from cells of slightly less and more volume with the shape and atoms relaxed, at 0 K", "program": "dft", "known_error": "In our tests of r²SCAN on nine mostly stiff crystals without moments, the gap's dE/d ln V was on average 1.0 eV from the measured one and its dE/dP 7 meV per GPa, though a soft crystal's error per GPa can be many times that."}, "notes": ["Its molecules, chains or layers are only weakly bound to one another, so the modulus, and any slope per GPa, is rough.", "The slopes leave out spin–orbit coupling, which can change them.", "The remaining notes are on the crystal's structure and ground state.", "The gap in r²SCAN+rVV10 is typically 20 to 30% too narrow, by our tests."], "caution": "Some of these results are doubtful; see the notes after them.", "structure": {"cell": {"a": 5.099, "b": 7.532, "c": 11.158, "alpha": 85.82, "beta": 81.85, "gamma": 72.85}, "sites": [["Sn", "1a", 0, 0, 0], ["H", "2i", 0.0643, 0.287, 0.8661], ["H", "2i", 0.0689, 0.3851, 0.6545], ["H", "2i", 0.1474, 0.7504, 0.4943], ["H", "2i", 0.1542, 0.8665, 0.2731], ["H", "2i", 0.1652, 0.9663, 0.6951], ["H", "2i", 0.1333, 0.3265, 0.4344], ["H", "2i", 0.1768, 0.088, 0.4644], ["H", "2i", 0.1887, 0.4576, 0.0462], ["H", "2i", 0.2399, 0.619, 0.7741], ["H", "2i", 0.3722, 0.1031, 0.8416], ["H", "2i", 0.3841, 0.2146, 0.6171], ["H", "2i", 0.5101, 0.5071, 0.6608], ["H", "2i", 0.4891, 0.5809, 0.1865], ["C", "2i", 0.0696, 0.1106, 0.7215], ["C", "2i", 0.0764, 0.226, 0.5005], ["C", "2i", 0.1475, 0.1402, 0.8435], ["C", "2i", 0.1588, 0.242, 0.6242], ["C", "2i", 0.4594, 0.5446, 0.7555], ["P", "2i", 0.3473, 0.2892, 0.094], ["O", "2i", 0.1869, 0.1488, 0.1113], ["O", "2i", 0.3778, 0.7588, 0.9855], ["O", "2i", 0.377, 0.3349, 0.2269]], "relaxed_in": "r²SCAN+rVV10", "starting_structure": "a measured one from the Crystallography Open Database"}, "values": {"gap_slope_with_pressure_meV_per_GPa": 11.7, "gap_slope_with_log_volume_eV": -0.12, "least_direct_gap_slope_with_log_volume_eV": 0.5, "hydrostatic_bulk_modulus_GPa": 10.4}, "ground_state": {"method": "r²SCAN+rVV10", "program": "dft", "energy_above_hull_meV_per_atom": 101, "band_gap_eV": 5.92, "band_gap_with_spin_orbit_eV": 5.92, "magnetic_order": "none"}, "notes_on_the_results": {"notes": ["With 2% less and more volume (steps of 0.02 in ln V), and the shape and atoms relaxed, the pressure changes by +0.23 and −0.19 GPa, which is a bulk modulus of 10.4 GPa. Each 1% of volume changes a by 0.27%, b by 0.22% and c by 0.47%, and the angles too.", "The r²SCAN+rVV10 gap changes by +3 meV when squeezed and by −2 meV when stretched, so dE/d ln V is −0.12 eV and dE/dP is 11.7 meV per GPa.", "The least direct gap changes by −9 meV when squeezed and by +11 meV when stretched, so its dE/d ln V is 0.50 eV and its dE/dP is −47.9 meV per GPa.", "A slope of under 1 eV in the volume is within the method's error, so even its sign is unsure."]}, "run_times": {"this_property": ["r²SCAN+rVV10 relaxation in a fixed cell, 11 runs (45 atoms, 112 k-points): from 20 s (1 step) to 64 s (8 steps) on 16 vCPUs (AMD EPYC), summing to 8.3 min.", "r²SCAN+rVV10 single point with band energies, 3 runs (45 atoms, 24 k-points): from 10 s to 11 s (both of those: bands at 41 k-points) on 16 vCPUs (AMD EPYC), summing to 31 s.", "Together these used 2.4 vCPU-hours."]}}